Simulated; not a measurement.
{"formula": "La2IrZn16", "space_group": "R3m", "property": "Mössbauer parameters", "of": {"nucleus": "193Ir"}, "method": {"name": "r²SCAN", "program": "dft", "known_error": "These runs use's own PAW data, which differ from the ground state's."}, "notes": ["Spin–orbit coupling is left out, which can move the gradients at and beside Ir. In our tests it moved some heavy elements' by next to nothing, and Bi's in Bi₂Se₃ by over half."], "structure": {"cell": {"a": 9.005, "c": 13.174}, "sites": [["La", "3a", 0, 0, 0], ["La", "3a", 0, 0, 0.3263], ["Ir", "3a", 0, 0, 0.5583], ["Zn", "3a", 0, 0, 0.7577], ["Zn", "9b", 0.1638, 0.8362, 0.4911], ["Zn", "9b", 0.1668, 0.8332, 0.1481], ["Zn", "9b", 0.1692, 0.8308, 0.8392], ["Zn", "18c", 0, 0.2821, 0.6572]], "relaxed_in": "r²SCAN", "starting_structure": "a calculated one from the Alexandria database"}, "values": {"sites": {"Ir": {"isomer_shift_mm_per_s": -0.68, "quadrupole_splitting_mm_per_s": 0.19}}}, "ground_state": {"method": "r²SCAN", "program": "dft", "energy_above_hull_meV_per_atom": 10, "magnetic_order": "none"}, "notes_on_the_results": {"notes": ["The parameters are for atoms at rest. Velocities are for the γ ray of 73 keV. The splitting has the sign of eQVzz, for the ground level's tabulated quadrupole moment Q of +751 mb (Stone, IAEA, INDC(NDS)-0833, 2021).", "At Ir, a coarser mesh of k-points changes the quadrupole splitting by 0.07 mm/s.", "So its gradient, in 10²¹ V/m², isn't given as a value: Vzz = +1.23 along c (towards a neighbouring Zn) and η = 0.", "By Löwdin's projections in the DFT code, Ir's d orbitals hold 8.54 electrons, and dxy + dx²−y² − (dxz + dyz)/2 − dz² is +0.02, with z along the axis of Vzz. These counts move charge from anions to cations, so they compare only between sites with like neighbours, and to about 0.03 electron. A positive imbalance makes Vzz more positive, but uneven p orbitals, which aren't counted, often outweigh it.", "The isomer shift is against Ir metal, from the density at the nucleus by a straight line that is fitted to the measured shifts of 7 sites. So few sites make the known error itself unsure, and five of them are complex ions, which we calculated in salts of our own choice."]}, "run_times": {"this_property": ["r²SCAN single point with electric field gradients (19 atoms, 720 k-points): 3.0 min on 4 vCPUs (Intel Xeon).", "r²SCAN single point with electric field gradients on a coarser k-mesh as a check (19 atoms, 400 k-points): 82 s on 4 vCPUs (Intel Xeon).", "r²SCAN single point (19 atoms, 400 k-points): 38 s on 16 vCPUs (AMD EPYC).", "Together these used 27 vCPU-minutes."]}}